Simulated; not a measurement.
{"formula": "Ca5FeSi6O18", "space_group": "P-1", "property": "shifts of the vibrations at Γ with pressure", "method": {"name": "harmonic modes at Γ, from force constants by displacements in r²SCAN+U, in cells with 2% less and more volume, with the shape and atoms relaxed, in the same magnetic order", "program": "The DFT code, with our own scripts for the modes and their slopes", "known_error": "We haven't tested a magnet's slopes against measurement, but in 14 insulators without moments, half of 62 measured slopes, all under 10 cm⁻¹ per GPa, were met within 0.4."}, "notes": ["A Grüneisen parameter is −d ln ν/d ln V, and a slope is that times the frequency over the bulk modulus, both at zero pressure and 0 K.", "In our tests, two codes' Grüneisen parameters differed by up to 0.15 for lines above 170 cm⁻¹, and mostly by up to 0.4 for those from 90 to 150, and none under 90 was compared. For a line near 90 cm⁻¹ that pressure softens fast, they were −5.9 and −4.4.", "Polar modes are taken at their transverse frequencies.", "The cell's angles change too, so the axes' changes needn't add up to the volume's.", "The remaining notes are on the crystal's structure and ground state.", "In our tests on oxides, the gap in r²SCAN with a U missed measured ones by 0.5 eV on average, and was about as often too wide as too narrow.", "r²SCAN+U can choose the wrong magnetic order, or give one to a crystal that really has none."], "caution": "The crystal's structure or ground state is in some doubt; see the notes after the results.", "values": {"highest_mode_slope_cm-1_per_GPa": 7.6, "highest_mode_gruneisen_parameter": 0.72, "least_gruneisen_parameter_of_modes_from_50_cm-1": -2.2, "modes": [{"frequency_cm-1": 96, "symmetry": "Ag", "allowed_in": "Raman", "gruneisen_parameter": -1.6, "slope_cm-1_per_GPa": -1.5, "kinetic_energy_and_motion": "O 58%, Ca 22%, Si 20%"}, {"frequency_cm-1": 109, "symmetry": "Ag", "allowed_in": "Raman", "gruneisen_parameter": -2.2, "slope_cm-1_per_GPa": -2.3, "kinetic_energy_and_motion": "O 71%, Ca 18%"}, {"frequency_cm-1": 118, "symmetry": "Au", "allowed_in": "infrared", "gruneisen_parameter": -2.0, "slope_cm-1_per_GPa": -2.2, "kinetic_energy_and_motion": "O 60%, Ca 26%"}, {"frequency_cm-1": 120, "symmetry": "Ag", "allowed_in": "Raman", "gruneisen_parameter": 0.1, "slope_cm-1_per_GPa": 0.1, "kinetic_energy_and_motion": "O 51%, Ca 29%, Si 19%"}, {"frequency_cm-1": 124, "symmetry": "Ag", "allowed_in": "Raman", "gruneisen_parameter": 0.1, "slope_cm-1_per_GPa": 0.1, "kinetic_energy_and_motion": "O 39%, Ca 35%, Si 27%"}, {"frequency_cm-1": 131, "symmetry": "Au", "allowed_in": "infrared", "gruneisen_parameter": -2.2, "slope_cm-1_per_GPa": -2.7, "kinetic_energy_and_motion": "O 72%, Ca 16%"}, {"frequency_cm-1": 143, "symmetry": "Au", "allowed_in": "infrared", "gruneisen_parameter": -0.4, "slope_cm-1_per_GPa": -0.6, "kinetic_energy_and_motion": "Ca 46%, O 44%"}, {"frequency_cm-1": 147, "symmetry": "Ag", "allowed_in": "Raman", "gruneisen_parameter": 0.2, "slope_cm-1_per_GPa": 0.3, "kinetic_energy_and_motion": "O 63%, Ca 24%"}, {"frequency_cm-1": 152, "symmetry": "Au", "allowed_in": "infrared", "gruneisen_parameter": 0.2, "slope_cm-1_per_GPa": 0.2, "kinetic_energy_and_motion": "O 39%, Ca 31%, Fe 22%"}, {"frequency_cm-1": 156, "symmetry": "Ag", "allowed_in": "Raman", "gruneisen_parameter": 0.0, "slope_cm-1_per_GPa": 0.0, "kinetic_energy_and_motion": "O 61%, Si 21%, Ca 18%"}, {"frequency_cm-1": 161, "symmetry": "Au", "allowed_in": "infrared", "gruneisen_parameter": 0.0, "slope_cm-1_per_GPa": 0.0, "kinetic_energy_and_motion": "O 42%, Ca 27%, Fe 24%"}, {"frequency_cm-1": 169, "symmetry": "Ag", "allowed_in": "Raman", "gruneisen_parameter": 0.7, "slope_cm-1_per_GPa": 1.1, "kinetic_energy_and_motion": "O 52%, Ca 35%"}, {"frequency_cm-1": 169, "symmetry": "Au", "allowed_in": "infrared", "gruneisen_parameter": 1.4, "slope_cm-1_per_GPa": 2.2, "kinetic_energy_and_motion": "Fe 68%, Ca 20%"}, {"frequency_cm-1": 176, "symmetry": "Au", "allowed_in": "infrared", "gruneisen_parameter": 1.25, "slope_cm-1_per_GPa": 2.1, "kinetic_energy_and_motion": "Ca 51%, Fe 24%, O 18%"}, {"frequency_cm-1": 179, "symmetry": "Ag", "allowed_in": "Raman", "gruneisen_parameter": 1.42, "slope_cm-1_per_GPa": 2.4, "kinetic_energy_and_motion": "Ca 47%, O 37%, Si 16%"}, {"frequency_cm-1": 187, "symmetry": "Ag", "allowed_in": "Raman", "gruneisen_parameter": 0.34, "slope_cm-1_per_GPa": 0.6, "kinetic_energy_and_motion": "O 59%, Ca 33%"}, {"frequency_cm-1": 190, "symmetry": "Au", "allowed_in": "infrared", "gruneisen_parameter": 2.53, "slope_cm-1_per_GPa": 4.6, "kinetic_energy_and_motion": "Ca 34%, Fe 32%, O 29%"}, {"frequency_cm-1": 191, "symmetry": "Au", "allowed_in": "infrared", "gruneisen_parameter": 3.07, "slope_cm-1_per_GPa": 5.6, "kinetic_energy_and_motion": "Ca 72%"}, {"frequency_cm-1": 204, "symmetry": "Au", "allowed_in": "infrared", "gruneisen_parameter": 1.14, "slope_cm-1_per_GPa": 2.2, "kinetic_energy_and_motion": "O 43%, Ca 32%, Fe 15%"}, {"frequency_cm-1": 214, "symmetry": "Ag", "allowed_in": "Raman", "gruneisen_parameter": 1.56, "slope_cm-1_per_GPa": 3.2, "kinetic_energy_and_motion": "Ca 61%, O 29%"}, {"frequency_cm-1": 223, "symmetry": "Au", "allowed_in": "infrared", "gruneisen_parameter": 1.33, "slope_cm-1_per_GPa": 2.9, "kinetic_energy_and_motion": "O 61%, Ca 29%"}, {"frequency_cm-1": 233, "symmetry": "Au", "allowed_in": "infrared", "gruneisen_parameter": 1.5, "slope_cm-1_per_GPa": 3.4, "kinetic_energy_and_motion": "Ca 53%, O 34%"}, {"frequency_cm-1": 235, "symmetry": "Au", "allowed_in": "infrared", "gruneisen_parameter": 1.92, "slope_cm-1_per_GPa": 4.3, "kinetic_energy_and_motion": "Ca 45%, O 42%"}, {"frequency_cm-1": 239, "symmetry": "Ag", "allowed_in": "Raman", "gruneisen_parameter": 1.56, "slope_cm-1_per_GPa": 3.6, "kinetic_energy_and_motion": "O 55%, Ca 36%"}, {"frequency_cm-1": 246, "symmetry": "Au", "allowed_in": "infrared", "gruneisen_parameter": 1.44, "slope_cm-1_per_GPa": 3.4, "kinetic_energy_and_motion": "Ca 50%, Fe 23%, O 22%"}, {"frequency_cm-1": 247, "symmetry": "Ag", "allowed_in": "Raman", "gruneisen_parameter": 1.21, "slope_cm-1_per_GPa": 2.9, "kinetic_energy_and_motion": "O 46%, Ca 43%"}, {"frequency_cm-1": 254, "symmetry": "Ag", "allowed_in": "Raman", "gruneisen_parameter": 1.31, "slope_cm-1_per_GPa": 3.2, "kinetic_energy_and_motion": "O 66%, Ca 20%"}, {"frequency_cm-1": 259, "symmetry": "Ag", "allowed_in": "Raman", "gruneisen_parameter": 2.21, "slope_cm-1_per_GPa": 5.5, "kinetic_energy_and_motion": "O 60%, Ca 34%"}, {"frequency_cm-1": 261, "symmetry": "Au", "allowed_in": "infrared", "gruneisen_parameter": 1.75, "slope_cm-1_per_GPa": 4.4, "kinetic_energy_and_motion": "O 49%, Ca 41%"}, {"frequency_cm-1": 267, "symmetry": "Au", "allowed_in": "infrared", "gruneisen_parameter": 1.22, "slope_cm-1_per_GPa": 3.1, "kinetic_energy_and_motion": "O 51%, Ca 34%"}, {"frequency_cm-1": 271, "symmetry": "Au", "allowed_in": "infrared", "gruneisen_parameter": 1.09, "slope_cm-1_per_GPa": 2.8, "kinetic_energy_and_motion": "O 57%, Ca 29%"}, {"frequency_cm-1": 279, "symmetry": "Ag", "allowed_in": "Raman", "gruneisen_parameter": 0.54, "slope_cm-1_per_GPa": 1.4, "kinetic_energy_and_motion": "O 69%, Ca 21%"}, {"frequency_cm-1": 297, "symmetry": "Ag", "allowed_in": "Raman", "gruneisen_parameter": 0.96, "slope_cm-1_per_GPa": 2.8, "kinetic_energy_and_motion": "O 63%, Ca 30%"}, {"frequency_cm-1": 299, "symmetry": "Au", "allowed_in": "infrared", "gruneisen_parameter": 0.77, "slope_cm-1_per_GPa": 2.2, "kinetic_energy_and_motion": "O 51%, Ca 43%"}, {"frequency_cm-1": 301, "symmetry": "Au", "allowed_in": "infrared", "gruneisen_parameter": 1.54, "slope_cm-1_per_GPa": 4.5, "kinetic_energy_and_motion": "O 48%, Ca 34%"}, {"frequency_cm-1": 316, "symmetry": "Au", "allowed_in": "infrared", "gruneisen_parameter": 0.79, "slope_cm-1_per_GPa": 2.4, "kinetic_energy_and_motion": "O 68%, Ca 18%"}, {"frequency_cm-1": 322, "symmetry": "Ag", "allowed_in": "Raman", "gruneisen_parameter": 1.23, "slope_cm-1_per_GPa": 3.8, "kinetic_energy_and_motion": "O 73%, Ca 16%"}, {"frequency_cm-1": 326, "symmetry": "Au", "allowed_in": "infrared", "gruneisen_parameter": 0.9, "slope_cm-1_per_GPa": 2.8, "kinetic_energy_and_motion": "O 78%"}, {"frequency_cm-1": 327, "symmetry": "Ag", "allowed_in": "Raman", "gruneisen_parameter": 0.78, "slope_cm-1_per_GPa": 2.5, "kinetic_energy_and_motion": "O 81%"}, {"frequency_cm-1": 332, "symmetry": "Au", "allowed_in": "infrared", "gruneisen_parameter": 1.47, "slope_cm-1_per_GPa": 4.7, "kinetic_energy_and_motion": "O 56%, Ca 33%"}, {"frequency_cm-1": 344, "symmetry": "Ag", "allowed_in": "Raman", "gruneisen_parameter": 1.47, "slope_cm-1_per_GPa": 4.8, "kinetic_energy_and_motion": "O 67%, Ca 24%"}, {"frequency_cm-1": 348, "symmetry": "Ag", "allowed_in": "Raman", "gruneisen_parameter": 0.75, "slope_cm-1_per_GPa": 2.5, "kinetic_energy_and_motion": "O 83%"}, {"frequency_cm-1": 371, "symmetry": "Au", "allowed_in": "infrared", "gruneisen_parameter": 0.6, "slope_cm-1_per_GPa": 2.1, "kinetic_energy_and_motion": "O 89%"}, {"frequency_cm-1": 383, "symmetry": "Au", "allowed_in": "infrared", "gruneisen_parameter": 0.5, "slope_cm-1_per_GPa": 1.8, "kinetic_energy_and_motion": "O 92%"}, {"frequency_cm-1": 391, "symmetry": "Ag", "allowed_in": "Raman", "gruneisen_parameter": 0.99, "slope_cm-1_per_GPa": 3.7, "kinetic_energy_and_motion": "O 76%, Si 18%"}, {"frequency_cm-1": 400, "symmetry": "Ag", "allowed_in": "Raman", "gruneisen_parameter": 0.41, "slope_cm-1_per_GPa": 1.6, "kinetic_energy_and_motion": "O 91%"}, {"frequency_cm-1": 404, "symmetry": "Au", "allowed_in": "infrared", "gruneisen_parameter": 1.27, "slope_cm-1_per_GPa": 5.0, "kinetic_energy_and_motion": "O 73%, Si 21%"}, {"frequency_cm-1": 407, "symmetry": "Au", "allowed_in": "infrared", "gruneisen_parameter": 1.03, "slope_cm-1_per_GPa": 4.0, "kinetic_energy_and_motion": "O 71%, Si 18%"}, {"frequency_cm-1": 411, "symmetry": "Ag", "allowed_in": "Raman", "gruneisen_parameter": 1.14, "slope_cm-1_per_GPa": 4.5, "kinetic_energy_and_motion": "O 71%, Si 24%"}, {"frequency_cm-1": 438, "symmetry": "Au", "allowed_in": "infrared", "gruneisen_parameter": 0.57, "slope_cm-1_per_GPa": 2.4, "kinetic_energy_and_motion": "O 80%, Si 17%"}, {"frequency_cm-1": 441, "symmetry": "Ag", "allowed_in": "Raman", "gruneisen_parameter": 0.66, "slope_cm-1_per_GPa": 2.8, "kinetic_energy_and_motion": "O 83%"}, {"frequency_cm-1": 451, "symmetry": "Au", "allowed_in": "infrared", "gruneisen_parameter": 0.23, "slope_cm-1_per_GPa": 1.0, "kinetic_energy_and_motion": "O 65%, Si 33%"}, {"frequency_cm-1": 458, "symmetry": "Au", "allowed_in": "infrared", "gruneisen_parameter": 0.34, "slope_cm-1_per_GPa": 1.5, "kinetic_energy_and_motion": "O 73%, Si 25%"}, {"frequency_cm-1": 459, "symmetry": "Ag", "allowed_in": "Raman", "gruneisen_parameter": 0.24, "slope_cm-1_per_GPa": 1.1, "kinetic_energy_and_motion": "O 63%, Si 34%"}, {"frequency_cm-1": 465, "symmetry": "Ag", "allowed_in": "Raman", "gruneisen_parameter": 0.36, "slope_cm-1_per_GPa": 1.6, "kinetic_energy_and_motion": "O 67%, Si 31%"}, {"frequency_cm-1": 465, "symmetry": "Au", "allowed_in": "infrared", "gruneisen_parameter": 0.33, "slope_cm-1_per_GPa": 1.5, "kinetic_energy_and_motion": "O 63%, Si 33%"}, {"frequency_cm-1": 480, "symmetry": "Ag", "allowed_in": "Raman", "gruneisen_parameter": 0.15, "slope_cm-1_per_GPa": 0.7, "kinetic_energy_and_motion": "O 71%, Si 28%"}, {"frequency_cm-1": 495, "symmetry": "Au", "allowed_in": "infrared", "gruneisen_parameter": 0.49, "slope_cm-1_per_GPa": 2.3, "kinetic_energy_and_motion": "O 76%, Si 21%"}, {"frequency_cm-1": 502, "symmetry": "Ag", "allowed_in": "Raman", "gruneisen_parameter": 0.51, "slope_cm-1_per_GPa": 2.5, "kinetic_energy_and_motion": "O 78%, Si 20%"}, {"frequency_cm-1": 509, "symmetry": "Ag", "allowed_in": "Raman", "gruneisen_parameter": 0.61, "slope_cm-1_per_GPa": 3.0, "kinetic_energy_and_motion": "O 77%, Si 20%"}, {"frequency_cm-1": 510, "symmetry": "Au", "allowed_in": "infrared", "gruneisen_parameter": 0.7, "slope_cm-1_per_GPa": 3.4, "kinetic_energy_and_motion": "O 79%, Si 16%"}, {"frequency_cm-1": 551, "symmetry": "Au", "allowed_in": "infrared", "gruneisen_parameter": 0.42, "slope_cm-1_per_GPa": 2.2, "kinetic_energy_and_motion": "O 73%, Si 24%"}, {"frequency_cm-1": 574, "symmetry": "Ag", "allowed_in": "Raman", "gruneisen_parameter": 0.51, "slope_cm-1_per_GPa": 2.8, "kinetic_energy_and_motion": "O 76%, Si 20%"}, {"frequency_cm-1": 637, "symmetry": "Ag", "allowed_in": "Raman", "gruneisen_parameter": 0.57, "slope_cm-1_per_GPa": 3.5, "kinetic_energy_and_motion": "O 71%, Si 28%"}, {"frequency_cm-1": 644, "symmetry": "Au", "allowed_in": "infrared", "gruneisen_parameter": 0.6, "slope_cm-1_per_GPa": 3.7, "kinetic_energy_and_motion": "O 70%, Si 29%"}, {"frequency_cm-1": 686, "symmetry": "Au", "allowed_in": "infrared", "gruneisen_parameter": 0.39, "slope_cm-1_per_GPa": 2.6, "kinetic_energy_and_motion": "Si 71%, O 29%"}, {"frequency_cm-1": 690, "symmetry": "Ag", "allowed_in": "Raman", "gruneisen_parameter": 0.42, "slope_cm-1_per_GPa": 2.8, "kinetic_energy_and_motion": "Si 69%, O 31%"}, {"frequency_cm-1": 696, "symmetry": "Au", "allowed_in": "infrared", "gruneisen_parameter": 0.55, "slope_cm-1_per_GPa": 3.7, "kinetic_energy_and_motion": "Si 60%, O 39%"}, {"frequency_cm-1": 715, "symmetry": "Ag", "allowed_in": "Raman", "gruneisen_parameter": 0.57, "slope_cm-1_per_GPa": 3.9, "kinetic_energy_and_motion": "Si 57%, O 43%"}, {"frequency_cm-1": 883, "symmetry": "Ag", "allowed_in": "Raman", "gruneisen_parameter": 0.75, "slope_cm-1_per_GPa": 6.4, "kinetic_energy_and_motion": "O 68%, Si 32%; stretches Si–O"}, {"frequency_cm-1": 887, "symmetry": "Au", "allowed_in": "infrared", "gruneisen_parameter": 0.72, "slope_cm-1_per_GPa": 6.1, "kinetic_energy_and_motion": "O 70%, Si 30%; stretches Si–O"}, {"frequency_cm-1": 894, "symmetry": "Ag", "allowed_in": "Raman", "gruneisen_parameter": 0.73, "slope_cm-1_per_GPa": 6.3, "kinetic_energy_and_motion": "O 67%, Si 33%; stretches Si–O"}, {"frequency_cm-1": 908, "symmetry": "Au", "allowed_in": "infrared", "gruneisen_parameter": 0.72, "slope_cm-1_per_GPa": 6.2, "kinetic_energy_and_motion": "O 73%, Si 27%; stretches Si–O"}, {"frequency_cm-1": 940, "symmetry": "Au", "allowed_in": "infrared", "gruneisen_parameter": 0.65, "slope_cm-1_per_GPa": 5.9, "kinetic_energy_and_motion": "O 65%, Si 35%; stretches Si–O"}, {"frequency_cm-1": 942, "symmetry": "Ag", "allowed_in": "Raman", "gruneisen_parameter": 0.68, "slope_cm-1_per_GPa": 6.2, "kinetic_energy_and_motion": "O 79%, Si 21%; stretches Si–O"}, {"frequency_cm-1": 945, "symmetry": "Au", "allowed_in": "infrared", "gruneisen_parameter": 0.69, "slope_cm-1_per_GPa": 6.2, "kinetic_energy_and_motion": "O 76%, Si 24%; stretches Si–O"}, {"frequency_cm-1": 964, "symmetry": "Ag", "allowed_in": "Raman", "gruneisen_parameter": 0.68, "slope_cm-1_per_GPa": 6.3, "kinetic_energy_and_motion": "O 69%, Si 31%; stretches Si–O"}, {"frequency_cm-1": 1002, "symmetry": "Au", "allowed_in": "infrared", "gruneisen_parameter": 0.54, "slope_cm-1_per_GPa": 5.2, "kinetic_energy_and_motion": "O 61%, Si 38%; stretches Si–O"}, {"frequency_cm-1": 1003, "symmetry": "Ag", "allowed_in": "Raman", "gruneisen_parameter": 0.61, "slope_cm-1_per_GPa": 5.8, "kinetic_energy_and_motion": "O 57%, Si 43%; stretches Si–O"}, {"frequency_cm-1": 1008, "symmetry": "Ag", "allowed_in": "Raman", "gruneisen_parameter": 0.53, "slope_cm-1_per_GPa": 5.2, "kinetic_energy_and_motion": "O 68%, Si 32%; stretches Si–O"}, {"frequency_cm-1": 1014, "symmetry": "Au", "allowed_in": "infrared", "gruneisen_parameter": 0.64, "slope_cm-1_per_GPa": 6.2, "kinetic_energy_and_motion": "O 60%, Si 40%; stretches Si–O"}, {"frequency_cm-1": 1022, "symmetry": "Au", "allowed_in": "infrared", "gruneisen_parameter": 0.6, "slope_cm-1_per_GPa": 5.9, "kinetic_energy_and_motion": "O 72%, Si 27%; stretches Si–O"}, {"frequency_cm-1": 1022, "symmetry": "Ag", "allowed_in": "Raman", "gruneisen_parameter": 0.66, "slope_cm-1_per_GPa": 6.5, "kinetic_energy_and_motion": "O 66%, Si 34%; stretches Si–O"}, {"frequency_cm-1": 1042, "symmetry": "Ag", "allowed_in": "Raman", "gruneisen_parameter": 0.58, "slope_cm-1_per_GPa": 5.8, "kinetic_energy_and_motion": "O 58%, Si 42%; stretches Si–O"}, {"frequency_cm-1": 1063, "symmetry": "Au", "allowed_in": "infrared", "gruneisen_parameter": 0.56, "slope_cm-1_per_GPa": 5.7, "kinetic_energy_and_motion": "O 58%, Si 42%; stretches Si–O"}, {"frequency_cm-1": 1087, "symmetry": "Ag", "allowed_in": "Raman", "gruneisen_parameter": 0.73, "slope_cm-1_per_GPa": 7.6, "kinetic_energy_and_motion": "O 85%, Si 15%; stretches Si–O"}, {"frequency_cm-1": 1088, "symmetry": "Au", "allowed_in": "infrared", "gruneisen_parameter": 0.72, "slope_cm-1_per_GPa": 7.6, "kinetic_energy_and_motion": "O 85%, Si 15%; stretches Si–O"}], "bulk_modulus_GPa": 104, "percent_change_of_axes_for_1_percent_of_volume": {"a": 0.24, "b": 0.37, "c": 0.39}}, "structure": {"cell": {"a": 7.253, "b": 7.854, "c": 7.865, "alpha": 88.86, "beta": 62.75, "gamma": 76.49}, "sites": [["Ca", "1a", 0, 0, 0], ["Ca", "2i", 0.2051, 0.7012, 0.2544], ["Ca", "2i", 0.3087, 0.3003, 0.7491], ["Fe", "1d", 0.5, 0, 0], ["Si", "2i", 0.0335, 0.3104, 0.2268], ["Si", "2i", 0.2494, 0.1026, 0.4546], ["Si", "2i", 0.4109, 0.6936, 0.7633], ["O", "2i", 0.0221, 0.5146, 0.2114], ["O", "2i", 0.0619, 0.2365, 0.4134], ["O", "2i", 0.1319, 0.0997, 0.6846], ["O", "2i", 0.1934, 0.7268, 0.7391], ["O", "2i", 0.2143, 0.1808, 0.0368], ["O", "2i", 0.3423, 0.8112, 0.9589], ["O", "2i", 0.3622, 0.9275, 0.307], ["O", "2i", 0.4245, 0.2207, 0.4201], ["O", "2i", 0.4938, 0.5126, 0.2473]], "relaxed_in": "r²SCAN+U (U = 2.5 eV on Fe)", "starting_structure": "a calculated one from the Open Quantum Materials Database"}, "ground_state": {"method": "r²SCAN+U", "program": "dft", "energy_above_hull_meV_per_atom": 1, "magnetic_order": "ferromagnetic", "kind_of_order_is_decided_in_this_method": false}, "notes_on_the_results": {"notes": ["A separate calculation of its harmonic spectrum, by frozen waves, found no imaginary mode at its own wavevectors.", "The remaining notes are on the crystal's structure and ground state.", "The magnetic order is undecided, since the lowest states are too close to rank with confidence. The spins lie 7.3 Å or more apart and hardly couple, so they would be paramagnetic at all but the lowest temperatures."]}, "run_times": {"this_property": ["r²SCAN+U relaxation in a fixed cell, 11 runs (30 atoms, 120 k-points, spin-polarised): from 69 s (2 steps) to 2.7 min (5 steps) on 16 vCPUs (AMD EPYC), summing to 22 min.", "r²SCAN+U finite-difference Γ-point phonons with their ground state, 3 runs (30 atoms, 36 k-points, spin-polarised): 17 to 31 min each on 16 vCPUs, summing to 74 min.", "Together these used 26 vCPU-hours."]}}